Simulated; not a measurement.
{"formula": "CsCl", "space_group": "Pm-3m", "property": "a first look at the mean thermal expansion and, from orthorhombic up, each axis's", "method": {"name": "quasi-harmonic phonons in a learned potential, starting from the crystal as relaxed in r²SCAN+rVV10", "program": "the learned potential PET-OMat", "settings": {"potential": "PET-OMat"}, "run_in": "PET-OMat", "in_general": "The potential, not DFT, relaxes the crystal, whose phonons are calculated with it pulled and pushed. Grüneisen's relation gives the expansion, at the volume of 0 K. A potential's phonons can change erratically with strain. Which axis expands most is often wrong. The potential gives the forces and stresses. Our own scripts relax the crystal and take its compliance and force constants by finite differences, phonopy interpolates those, and the scripts sum over the modes."}, "structure": {"cell": {"a": 4.085}, "sites": [["Cs", "1a", 0, 0, 0], ["Cl", "1b", 0.5, 0.5, 0.5]], "relaxed_in": "r²SCAN+rVV10", "starting_structure": "a measured one from the Crystallography Open Database"}, "values": {"mean_linear_thermal_expansion_at_300_K_by_a_learned_potential_in_10⁻⁶/K": null, "mean_linear_thermal_expansion_from_300_to_1000_K_by_a_learned_potential_in_10⁻⁶/K": null, "mean_Grüneisen_parameter_at_300_K_by_a_learned_potential": null, "thermal_pressure_coefficient_at_300_K_by_a_learned_potential_in_MPa/K": null, "Reuss_bulk_modulus_at_300_K_by_a_learned_potential_in_GPa": null, "heat_capacity_at_constant_pressure_at_300_K_by_a_learned_potential_in_J/(K·mol_of_atoms)": null, "thermal_expansion_along_a_at_300_K_by_a_learned_potential_in_10⁻⁶/K": null, "thermal_expansion_along_b_at_300_K_by_a_learned_potential_in_10⁻⁶/K": null, "thermal_expansion_along_c_at_300_K_by_a_learned_potential_in_10⁻⁶/K": null}, "notes_on_the_results": {"notes": ["Thermal expansion, quasi-harmonic to first order, in the learned potential PET-OMat, which learned PBE. The potential itself relaxed the crystal, to 37.23 Å³ per atom (9% more than in r²SCAN+rVV10), and every value here is for that structure, which DFT didn't relax. The expansion isn't settled, since some modes change so steeply with strain that the approximation fails by 300 K, as it does near a soft mode or in a very anharmonic crystal. Taken at face value it gives a mean linear coefficient of 63.0 × 10⁻⁶/K. The numbers that follow may be far off, and aren't counted as results. The phonons are on a dense mesh, with the crystal pulled and pushed a little. It leaves out electrons, spins, defects, melting and other changes of phase, and any anharmonicity beyond the modes' shift with strain.", "Structure as PET-OMat, and not DFT, relaxed it: {\"group\": \"Pm-3m\", \"cell\": {\"a\": 4.207}, \"sites\": [[\"Cs\", \"1a\", 0, 0, 0], [\"Cl\", \"1b\", 0.5, 0.5, 0.5]]} Neighbours: Cs has 8 Cl at 3.64 Å [CsCl₈ cube]. Cl has 8 Cs at 3.64 Å.", "At 300 K the mean linear coefficient is 63.0 × 10⁻⁶/K. The mean coefficient is 58.7 at 100 K and 62.3 at 200 K. By 400 K its mean length has changed by over 1.7%, beyond which this first-order theory isn't trusted. At face value, and if the crystal stays solid, it gives an average of 63.4 from 300 to 1000 K, which isn't counted as a result. The modes and the stiffness are kept as at 0 K, so a real crystal's coefficient usually rises further when hot.", "At 300 K the coefficient is the mean Grüneisen parameter, 2.46, times the heat capacity, 1.09 J/(K cm³), over three times the bulk modulus, 14.2 GPa by Reuss's bound, all at the volume that zero-point motion gives at 0 K. The first two multiply to the thermal pressure coefficient, by which the pressure rises at fixed volume: 2.68 MPa/K.", "The lower half of the modes, at 45 cm⁻¹ on average and with 92% of their kinetic energy on Cs, have a Grüneisen parameter of 2.55, and add 32.9 × 10⁻⁶/K to the mean coefficient. For the upper half (94 cm⁻¹, 92% on Cl) those are 2.37 and 30.2.", "Zero-point motion changes the static crystal's volume by +0.87%, and warming to 300 K by a further +5.03%. That takes the bulk modulus from the static crystal's 14.8 GPa to 11.1. The heat capacity at 300 K is 24.7 J/(K·mol of atoms) at constant volume, and 28.1 at constant pressure."]}, "run_times": {"this_calculation": ["The learned potential PET-OMat, relaxation (2 atoms): 7 s on 4 vCPUs (AMD EPYC).", "The learned potential PET-OMat, relaxation, and quasi-harmonic phonons in supercells (2-atom unit cell): 24 s on 4 vCPUs (AMD EPYC).", "Together these used 2.1 vCPU-minutes."]}}